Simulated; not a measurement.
{"formula": "Ni3FeTe4", "space_group": "P-43m", "property": "relaxed structure and formation energy", "method": {"name": "r²SCAN", "program": "dft", "known_error": "On magnetic metals in our tests, it missed measured formation enthalpies by 0.08 eV per atom and volumes by 2% on average. Its competing phases and elements may have used any of our builds. Put on one zero, their energies agreed within 0.13 meV per atom in nine of ten, but about one magnetic run in fifty ended in another state."}, "notes": ["A learned potential took the relaxation's first steps, and DFT finished it. No distortion of lower symmetry was looked for, except any that an order of spins or orbitals brings, so the crystal may be unstable against one.", "The values with spin–orbit coupling rest on a further run, with no atom moved and the spins started along c. All the others leave it out.", "The hull is built from a list of measured and predicted phases of these elements, in the same method. Most of those were relaxed by a learned potential and then loosely by DFT, which in a few left the potential's cell as it was.", "In our tests the cohesive energies of 22 transition metals missed by 0.4 eV per atom on average, and a compound carries its elements' errors in proportion.", "The states at the Fermi level are averaged over about 0.1 eV.", "The formation energy is relative to ferromagnetic fcc Ni, ferromagnetic bcc Fe and trigonal Te.", "Our list of phases has no other structure of this formula, so none was compared.", "r²SCAN can give a metal moments that are too large, or that the real one lacks, and can choose the wrong order."], "caution": "Some of these results are doubtful; see the notes after them.", "structure": {"cell": {"a": 5.661}, "sites": [["Ni", "3c", 0, 0.5, 0.5], ["Fe", "1b", 0.5, 0.5, 0.5], ["Te", "4e", 0.2399, 0.2399, 0.2399]], "relaxed_in": "r²SCAN", "before_relaxation": {"source": "a calculated one from the Alexandria database", "space_group": "P-43m", "cell": {"a": 5.695}, "sites": [["Ni", "3c", 0, 0.5, 0.5], ["Fe", "1b", 0.5, 0.5, 0.5], ["Te", "4e", 0.2449, 0.2449, 0.2449]]}}, "values": {"formation_energy_eV_per_atom": -0.131, "energy_above_hull_meV_per_atom": 66, "cohesive_energy_eV_per_atom": 3.59, "band_gap_eV": 0.0, "states_at_fermi_level_per_eV_per_atom": 0.63, "unenhanced_sommerfeld_coefficient_mJ_per_K2_per_mol_of_atoms": 1.48, "density_g_per_cm3": 6.79, "volume_Å3_per_atom": 22.68, "magnetic_order": "antiferromagnetic", "kind_of_order_is_decided_in_this_method": true, "net_moment_μB_per_formula_unit": 0.0, "formation_energy_with_spin_orbit_eV_per_atom": -0.123, "band_gap_with_spin_orbit_eV": 0.0, "states_at_fermi_level_with_spin_orbit_per_eV_per_atom": 0.64, "dimensions_of_bonding": 3, "is_polar": false, "nearest_neighbours_Å": {"Ni–Te": 2.49, "Fe–Te": 2.55}, "neighbours": {"Ni": "4 Te at 2.49 Å and 2 Fe at 2.83 Å [NiTe₄ tetrahedron, angles 107 to 114°]", "Fe": "4 Te at 2.55 Å and 6 Ni at 2.83 Å [FeTe₄ tetrahedron]", "Te": "3 Ni at 2.49 Å and 1 Fe at 2.55 Å"}, "lowest_mixture_of_other_formulas": [{"formula": "Ni3Te4", "space_group": "Fd-3m", "share_of_atoms": 0.844, "formation_energy_eV_per_atom": -0.221, "structure_is_by_analogy": true}, {"formula": "Fe8Ni", "space_group": "I4/mmm", "share_of_atoms": 0.12, "formation_energy_eV_per_atom": -0.044, "structure_is_from": "Alexandria"}, {"formula": "FeTe", "space_group": "Cmme", "share_of_atoms": 0.036, "formation_energy_eV_per_atom": -0.134, "structure_is_from": "the Materials Project"}], "energy_above_that_mixture_meV_per_atom": 66}, "notes_on_the_results": {"notes": ["Through its 4 Te, Ni shares edges with 2 Fe, and corners with 8 Ni (Ni–Te–Ni 107°). Through its 4 Te, Fe shares edges with 6 Ni.", "In its magnetic order, a distortion strains the crystal by up to 1.7%, which is averaged out in the structure that is given."]}, "run_times": {"relaxation_and_ground_state": ["The learned potential PET-OMat, first guess at the structure, which DFT may not use (8 atoms): 7 s on 4 vCPUs (AMD EPYC).", "r²SCAN single point (8 atoms, 54 k-points, spin-polarised): 1.7 min on 4 vCPUs (AMD EPYC).", "r²SCAN relaxation, 2 runs (spin-polarised): 15 s (8 atoms, 256 k-points, 6 steps) and 41 s (16 atoms, 175 k-points, 5 steps) on 16 vCPUs (AMD EPYC).", "r²SCAN single point, 18 runs: from 8 s (8 atoms, 256 k-points, light settings) to 39 s (16 atoms, 48 k-points, spin-polarised, light settings) on 4 vCPUs (AMD EPYC), summing to 6.1 min.", "r²SCAN single point, 5 runs (16 atoms, spin-polarised): from 15 s (128 k-points, light settings) to 28 s (250 k-points) on 16 vCPUs (AMD EPYC), summing to 1.7 min.", "r²SCAN single point with band energies (16 atoms, 250 k-points, bands at 88 k-points, spin-polarised): 68 s on 16 vCPUs (AMD EPYC).", "r²SCAN single point with density of states (16 atoms, 54 k-points, 432-point k-mesh for the density of states, spin-polarised): 30 s on 16 vCPUs (AMD EPYC).", "r²SCAN+SOC single point with density of states (16 atoms, 54 k-points, 432-point k-mesh for the density of states): 1.9 min on 16 vCPUs (AMD EPYC).", "Together these used 2.2 vCPU-hours."]}}